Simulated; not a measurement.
{"formula": "Rb6ZnO4", "space_group": "P6_3mc", "property": "relaxed structure and formation energy", "method": {"name": "r²SCAN", "program": "dft", "known_error": "On oxides and halides in our tests, it missed measured formation enthalpies by 0.07 eV per atom and volumes by 1% on average. Its competing phases and elements may have used any of our builds. Put on one zero, their energies agreed within 0.13 meV per atom in nine of ten, but about one magnetic run in fifty ended in another state."}, "notes": ["A learned potential took the relaxation's first steps, and DFT finished it. No distortion of lower symmetry was looked for, except any that an order of spins or orbitals brings, so the crystal may be unstable against one.", "The hull is built from a list of measured and predicted phases of these elements, in the same method. Most of those were relaxed by a learned potential and then loosely by DFT, which in a few left the potential's cell as it was.", "A label such as Rb1 counts that element's sites, in the structure's order.", "The formation energy is relative to bcc Rb, hcp Zn and O₂ molecules.", "The gap of an oxide of Zn, Cd, In or tetravalent Sn in r²SCAN is often half the real one."], "values": {"formation_energy_eV_per_atom": -1.235, "energy_above_hull_meV_per_atom": 23, "cohesive_energy_eV_per_atom": 2.81, "band_gap_eV": 1.78, "gap_is_direct": false, "least_direct_gap_eV": 1.83, "density_g_per_cm3": 4.57, "volume_Å3_per_atom": 21.23, "magnetic_order": "none", "dimensions_of_bonding": 3, "is_polar": true, "nearest_neighbours_Å": {"Zn–O": 2.02, "Rb–O": 2.73}, "neighbours": {"Rb1": "4 O (1 at 2.73, 1 at 2.90 and 2 at 2.93 Å) [RbO₄, with angles of 72, 102, 111 and 137°]", "Rb2": "6 O at 2.84 to 3.37 Å, 2 Zn at 3.21 and 3.36 Å and 2 Rb at 3.23 Å", "Zn": "4 O (1 at 2.02 and 3 at 2.07 Å) [ZnO₄ tetrahedron]", "O1": "1 Zn at 2.02 Å and 9 Rb (3 at 2.90, 3 at 2.93 and 3 at 3.37 Å)", "O2": "1 Zn at 2.07 Å and 7 Rb at 2.73 to 3.07 Å"}, "lowest_mixture_of_other_formulas": [{"formula": "Rb4ZnO3", "space_group": "P-1", "share_of_atoms": 0.727, "formation_energy_eV_per_atom": -1.332, "structure_is_from": "our own calculations"}, {"formula": "Rb2O", "space_group": "Fm-3m", "share_of_atoms": 0.273, "formation_energy_eV_per_atom": -1.059, "structure_is_from": "the Materials Project"}], "energy_above_that_mixture_meV_per_atom": 23}, "structure": {"cell": {"a": 8.86, "c": 6.871}, "sites": [["Rb", "6c", 0.1446, 0.8554, 0], ["Rb", "6c", 0.4634, 0.5366, 0.3293], ["Zn", "2b", "1/3", "2/3", 0.7224], ["O", "2b", "1/3", "2/3", 0.0164], ["O", "6c", 0.2052, 0.7948, 0.6263]], "relaxed_in": "r²SCAN", "before_relaxation": {"source": "a calculated one from the Alexandria database", "space_group": "P6_3mc", "cell": {"a": 9.059, "c": 6.962}, "sites": [["Rb", "6c", 0.1454, 0.8546, 0], ["Rb", "6c", 0.4625, 0.5375, 0.3365], ["Zn", "2b", "1/3", "2/3", 0.7285], ["O", "2b", "1/3", "2/3", 0.0236], ["O", "6c", 0.2055, 0.7945, 0.63]]}}, "notes_on_the_results": {"notes": ["Learned potentials relaxed some other structures of this formula and put them higher, and DFT didn't calculate them. The nearest is in space group P4_2/nmc, and is estimated to lie about 140 meV per atom higher.", "The relaxed crystal is itself among the listed phases, one from Alexandria.", "No moments survive from a start with parallel spins.", "The band gap is indirect, from H to Γ. The least direct gap lies at Γ."]}, "run_times": {"relaxation_and_ground_state": ["The learned potential PET-MAD, first guess at the structure, which DFT may not use (22 atoms): 13 s on 4 vCPUs (Intel Xeon).", "r²SCAN single point, 2 runs (22 atoms): 53 s (36 k-points, spin-polarised) and 54 s (150 k-points) on 4 vCPUs (Intel Xeon).", "r²SCAN relaxation (22 atoms, 36 k-points, 5 steps): 12 s on 16 vCPUs (AMD EPYC).", "r²SCAN single point with band energies (22 atoms, 36 k-points, bands at 40 k-points): 14 s on 16 vCPUs (AMD EPYC).", "r²SCAN single point with band energies (22 atoms, 36 k-points, bands at 12 k-points): 45 s on 4 vCPUs (Intel Xeon).", "Together these used 18 vCPU-minutes."]}}